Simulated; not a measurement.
{"material": "amorphous Si₇₈Al₁₂Ti₁₀ oxide", "family": "silicate, aluminate and oxynitride glasses", "design": {"Al": 12, "Mg": 0, "Sr": 0, "La": 0, "Y": 0, "Sc": 0, "Ta": 0, "Ti": 10, "nitrogen": 0}, "nominal_atomic_percent": {"Si": 26.53, "Al": 4.08, "Ti": 3.4, "O": 65.99}, "method": "A learned potential (a NEP fitted to r²SCAN) cooled 16 melts of about 400 atoms from 3940 K at 7 K/ps in LAMMPS. Anions were kept from pairing in the melts, and any percentage of N in the name is of the anions. The densities and neighbours are the potential's, at 300 K, over the 16 that stayed amorphous. The mean coordination counts the anions around a cation, which lie within 2.4 Å of Al, 2.1 Å of Si and 2.55 Å of Ti. The neighbours are counted in the same way. The rest are means over small cells, which the potential quenched faster. r²SCAN in the DFT code relaxed the atoms without spin, in a cell whose volume the potential had set, and HSE06 was run on the result. A gap lies between a cell's highest filled and lowest empty levels at Γ, so tail and defect states count. The formation energy is from the elements' crystals and O₂ and N₂ molecules, with no correction. The quench is many orders of magnitude faster than any real melt's, and the glass has no hydrogen or pores, so a deposited film may be denser or lighter. This composition may crystallise or unmix when it is really melted.", "check_against_measurements": {"summary": "This method's density was compared with 56 measurements on bulk silicate, aluminate and oxynitride glasses, of which 23 were new after the potential's last refit. It was 4% low on average and 11% low at worst, in the only glass with Ta, and a change between two glasses was off by 3.7% (root mean square). Only one glass had Ti, and every one with nitrogen also had Mg, Sr, Sc, Y or La. The number density is the same quantity over the known mean mass, so it has the same errors. No deposited film was compared, and nor was any gap, formation energy or coordination number.", "properties": {"density": {"bar": "met", "least_change_taken_as_resolved": "8%"}, "number density": {"bar": "met", "least_change_taken_as_resolved": "8%"}}}, "density_g_per_cm3": {"mean": 2.265, "standard_error": 0.009}, "atoms_per_nm3": {"mean": 65.767, "standard_error": 0.26}, "mean_coordination": {"mean": 4.051, "standard_error": 0.005}, "formation_energy_ev_per_atom": {"mean": -2.934, "standard_error": 0.012}, "r2scan_gap_ev": {"mean": 3.552, "standard_error": 0.158}, "hse06_gap_ev": {"mean": 4.915, "standard_error": 0.163}, "each_glass_density_g_per_cm3": [2.255, 2.221, 2.276, 2.284, 2.296, 2.268, 2.342, 2.308, 2.229, 2.254, 2.277, 2.283, 2.21, 2.226, 2.29, 2.223], "neighbours": {"Al": {"O": {"number": 4.081, "distance_angstrom": 1.79}}, "Si": {"O": {"number": 3.999, "distance_angstrom": 1.626}}, "Ti": {"O": {"number": 4.42, "distance_angstrom": 1.889}}}, "small_cells": {"asked": 6, "relaxed": 6, "with_hse06": 6, "whose_relaxation_ended_early": 0, "with_crystalline_order": 0}, "run_times": ["a learned potential's quench at 7 K/ps in LAMMPS, 4 melts to a run, 4 runs (400 atoms): 3,685 to 3,725 s each on 4 vCPUs (AMD EPYC).", "a learned potential's quench of 6 small cells in LAMMPS (79 atoms): 192 s on 4 vCPUs (AMD EPYC).", "r²SCAN relaxation, 6 runs (77 to 82 atoms): 52 to 97 s each on 16 vCPUs (AMD EPYC, Intel Xeon).", "r²SCAN single point, 6 runs (77 to 82 atoms): 8 to 22 s each on 16 vCPUs (Intel Xeon).", "HSE06 single point, 6 runs (77 to 82 atoms): 13 to 33 s each on 16 vCPUs (AMD EPYC, Intel Xeon)."]}